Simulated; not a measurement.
{"formula": "WSi2", "space_group": "I4/mmm", "property": "relaxed structure and ground state", "method": {"name": "BEEF-vdW", "program": "VASP 6.6.1", "in_general": "The crystal is relaxed with density functional theory in VASP, a plane-wave PAW code, using BEEF-vdW, a nonlocal van der Waals functional that was trained on molecules, solids and surfaces, with spin. DFT starts from a learned potential's guess (PET-MAD or PET-OMat) where that lies near the starting structure, and from the starting structure too where the guess goes far. A few collinear magnetic orders are tried wherever a moment survives, and the relaxation keeps the starting symmetry unless such an order lowers it. All this is at 0 K, for perfectly ordered crystals, without zero-point energy, spin–orbit coupling or a Hubbard U. VASP gives the energies, forces and stresses, and our own optimiser moves the atoms and the cell, with the stress corrected for the finite cutoff."}, "structure": {"cell": {"a": 3.222, "c": 7.858}, "sites": [["W", "2a", 0, 0, 0], ["Si", "4e", 0, 0, 0.3342]], "relaxed_in": "BEEF-vdW", "starting_structure": "a measured one from the Crystallography Open Database", "before_relaxation": {"space_group": "I4/mmm", "cell": {"a": 3.214, "c": 7.83}, "sites": [["W", "2a", 0, 0, 0], ["Si", "4e", 0, 0, 0.3347]]}}, "values": {"volume_Å3_per_atom": 13.6, "density_g_per_cm3": 9.77, "formation_energy_eV_per_atom": -0.316, "band_gap_eV": 0.0, "magnetic_order": "none"}, "measured": ["Measured at an unlisted temperature: a = 3.214 Å and c = 7.830 Å (Materials Research Society Symposia Proceedings 646 N4.3.1, 2001; COD 1532195). The relaxed volume is 0.9% larger. In the measured cell, the relaxed fractional coordinates put every atom within 0.01 Å of its measured place."], "notes_on_the_results": {"notes": ["Relaxed WSi₂: space group I4/mmm, 3 atoms in the primitive cell, 13.60 Å³ per atom, 9.77 g/cm³", "Neighbours: W has 10 Si (8 at 2.62 and 2 at 2.63 Å) and 4 W at 3.22 Å. Si has 5 Si (1 at 2.61 and 4 at 2.64 Å) and 5 W (4 at 2.62 and 1 at 2.63 Å).", "Formation energy: −0.316 eV per atom, from bcc W (space group Im-3m) and Si (space group Fd-3m).", "Magnetism: no moments. No lower state came from starting with parallel spins.", "Band gap (BEEF-vdW): none, so it is a metal. Its electrons could fill whole bands, but these overlap the next by at least 1.23 eV. The density of states at the Fermi level, averaged over about 0.1 eV, is 0.08 per eV per atom."]}, "run_times": {"this_calculation": ["VASP, BEEF-vdW single point, 3 runs (3 atoms, light settings): from 13 s (576 k-points) to 17 s (128 k-points, spin-polarised) on 16 vCPUs, summing to 45 s.", "The learned potential PET-OMat, finite-difference Hessian to precondition DFT's relaxation, 2 runs (3 atoms): 12 to 13 s each on 4 vCPUs (AMD EPYC).", "VASP, BEEF-vdW relaxation, 2 runs (3 atoms): 39 s (512 k-points, 4 steps) and 92 s (3,087 k-points, 3 steps) on 16 vCPUs.", "VASP, BEEF-vdW single point with band energies (3 atoms, 1,125 k-points, bands at 284 k-points): 35 s on 16 vCPUs (Intel Xeon).", "Together these used 58 vCPU-minutes."]}}